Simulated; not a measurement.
{"film": "amorphous sp²-bonded BN", "guest": "In", "method": "Plane-wave PAW DFT in our DFT code, at Γ, in fixed periodic cells with one added atom of the guest. Many starts were proposed by a learned potential, and r²SCAN found every structure here, with a cutoff of 330 eV, coarse grids and a held total spin. Energies are single points at those structures, with a free spin and the program's search for lower electronic states, in r²SCAN, r²SCAN+rVV10 and PBEsol at 570 eV, and in HSE06 and DD-PBE0 at 510 eV. (The cutoffs are smooth, and the program's warnings quote their upper ends, 10% higher.) Another method may prefer another site, spin or path than r²SCAN's. DD-PBE0 is PBE0 with 1/ε∞ of exact exchange, here 0.27. A full shell with a wide gap was tested for a magnetic state only in r²SCAN. There is no spin–orbit coupling, and no thermal or zero-point term. A cell's highest filled and lowest empty Kohn–Sham levels are given where they lie at the guest, shifted for its images, which can put them outside the gap.", "cells": "The film is modelled by 5 periodic cells, with no surface, which were chosen from 12 for a low energy and a wide gap. Each was built from chosen groups, with no dangling bond, by Wooten, Winer and Weaire's bond switching on our own rough springs, at a chosen 2.1 g/cm³, so its chemistry is assumed, and a deposited film has more defects. The learned potential PET-MAD-S 1.6 then relaxed each, with or without a brief anneal, and kept whichever of 20 or more local disturbances lowered it, and r²SCAN+rVV10 relaxed it to zero stress. This record uses 3 of them.", "check_against_measurements": "We found no measured energy of solution or charge level to check these against. Ten ions' bonds in silica, two silicate glasses and As₂Se₃ were a mean of 3.7% from those in X-ray absorption, and mostly too long, which missed our mark of 3%. The measured ions have compensating charges nearby, which these lack, and six are in a glass of another composition.", "known_errors": "Cells scatter by a median 0.14 eV, and in 10 trials another seed's first search moved the stablest energy by a mean of 0.15 eV (each about 6% of a typical one), and at worst by 0.65 eV. In cells four times as large, 9 energies at charge +1 moved by a mean of 0.02 eV (about 1%), 16 at +2 by 0.10 eV (2%), and 10 at higher charges by 0.25 eV (5%), and at worst by 0.53 eV. About a tenth of charged sites have a potential that is centred away from the guest, and can be further off. VASP's r²SCAN, at the same structures, differed from 21 energies of solution by a mean of 0.04 eV (1.5%). A search twice as hard found a site over 0.1 eV lower for 16 of 81 charges, and ended that much higher for 3. Real films have rarer and deeper sites, and other defects, than a few small cells do, and their density may differ.", "film_alone": {"atoms_in_a_cell": {"B": 66, "N": 66}, "density_g_per_cm3": 2.14, "r²SCAN_permittivity_at_Γ_as_a_median_of_three_cells": {"static": 5.74, "optical": 3.69}, "gap_at_Γ_eV": {"r²SCAN": 2.53, "r²SCAN+rVV10": 2.5, "PBEsol": 1.99, "HSE06": 3.39, "DD-PBE0": 4.33}, "flaws_summed_over_these_cells": {"B with 4 bonds": 2}}, "definitions": "An energy of solution is that of moving one atom from its own crystal (tetragonal In, relaxed in each semilocal method on a dense mesh), or from the vacuum, to the lowest site found in a cell. Any electrons go to or from the middle of that method's gap. A real contact sets another Fermi level, and each eV higher adds the charge × 1 eV, so a negative energy needn't mean that the metal dissolves. A charge is the whole cell's, and needn't be the guest's oxidation state. Its images are corrected by Kumagai and Oba's scheme. Charges from 0 to +3 were tried. A learned potential relaxed over 100 starts in a cell, in its voids and its bonds, and at each charge r²SCAN relaxed the lowest few and some others. In cell 2 r²SCAN also started from low sites found there for Pb. The guest replaces no atom, so a slow reaction with the film could end lower. A charge has values only if r²SCAN leaves no loose electron, hole or spin in the film in at least half of the cells, though the film's own bonds may take up or give a pair of electrons. A level under 0 or over the gap lies in a band. Two of the film's atoms count as bonded up to 0.33 Å over their covalent radii's sum, unless both are Si, Ge, B or P and they share two or more N, O or C neighbours. A bond is listed as broken or made only if their distance also changes by over 0.5 Å, and a metal's contacts with metals, Si or Ge aren't listed.", "stablest_charge_at_mid-gap": {"r²SCAN": "+1", "r²SCAN+rVV10": "+1", "PBEsol": "+1", "HSE06": "+1", "DD-PBE0": "+1"}, "its_mean_energy_of_solution_eV": {"from_its_crystal": {"r²SCAN": 0.06, "r²SCAN+rVV10": -0.11, "PBEsol": 0.02}, "from_the_free_atom": {"r²SCAN": -2.33, "r²SCAN+rVV10": -2.76, "PBEsol": -2.7, "HSE06": -2.38, "DD-PBE0": -2.42}}, "references'_moments_μB": {"the_free_atom": 1.0}, "mean_charge_levels_over_the_valence_edge_eV": {"r²SCAN": {"+3/+2": -0.95, "+2/+1": -0.32}, "r²SCAN+rVV10": {"+3/+2": -0.93, "+2/+1": -0.31}, "PBEsol": {"+3/+2": -1.01, "+2/+1": -0.53}, "HSE06": {"+3/+2": -0.29, "+2/+1": 0.08}, "DD-PBE0": {"+3/+2": 0.21, "+2/+1": 0.54}}, "methods_agree_on": {"the_stablest_charge": true, "the_sign_from_its_crystal": false, "the_sign_from_the_free_atom": true}, "by_charge": {"+1": {"mean_from_its_crystal_eV": {"r²SCAN": 0.06, "r²SCAN+rVV10": -0.11, "PBEsol": 0.02}, "mean_from_the_free_atom_eV": {"r²SCAN": -2.33, "r²SCAN+rVV10": -2.76, "PBEsol": -2.7, "HSE06": -2.38, "DD-PBE0": -2.42}, "r²SCAN_lowest_sites": {"cell 1": {"from_its_crystal_eV": 0.35, "charge_correction_in_that_eV": 0.23, "film's_bonds_changed": {"broken": {"B–N": 3}, "made": {"B–N": 4}}, "neighbours_Å": "N 2.60", "guest's_Bader_charge_e": 0.78, "cell's_moment_μB": 0, "atoms_within_3.6_Å_of_the_guest_xyz": "N 0.17 -1.62 -2.02; N 2.33 -1.07 -1.10; N 2.09 1.49 -1.14; B 1.36 -2.13 -1.41; B 2.35 0.21 -1.90; N -3.02 0.21 0.72; N -0.06 2.99 -1.37; B -2.76 -0.86 1.71; B -3.32 -0.16 -0.64; B 3.27 -0.89 -0.03; B 1.30 2.52 -1.88; N -2.93 -1.43 -1.17; B 3.12 1.54 -0.12; B -2.95 1.60 1.06; B -2.53 -2.48 -0.23"}, "cell 2": {"from_its_crystal_eV": -0.06, "charge_correction_in_that_eV": 0.12, "film's_bonds_changed": {"broken": {"B–N": 2}, "made": {"B–N": 2}}, "neighbours_Å": "N 2.26, B 2.83", "guest's_Bader_charge_e": 0.76, "cell's_moment_μB": 0, "highest_filled_level": {"over_the_film's_valence_edge_eV": -0.16, "share_on_the_guest": 0.43}, "atoms_within_3.6_Å_of_the_guest_xyz": "N -0.64 -2.03 0.76; B -1.58 1.50 1.81; N 1.56 -2.41 -0.10; N -0.66 0.83 2.67; N 0.71 -0.53 -2.76; B 0.52 -2.78 0.86; B -0.17 -1.71 -2.69; B 0.04 0.72 -3.12; N -1.37 0.82 -2.84; N -2.79 0.67 1.55; B 2.16 -0.50 -2.46; B 1.63 -2.51 -1.50; B -2.68 -0.74 1.96; B 1.86 2.24 1.78; B -1.80 -2.71 1.13; B -2.19 -0.34 -2.64; N 3.15 -0.82 1.17; N -1.36 2.86 1.45; B 2.77 -2.04 0.59; B 3.42 0.49 0.57; B 0.57 0.83 3.39"}, "cell 3": {"from_its_crystal_eV": -0.1, "charge_correction_in_that_eV": 0.15, "film's_bonds_changed": {"broken": {"B–N": 3}, "made": {"B–N": 5}}, "neighbours_Å": "N 2.38, N 2.50", "guest's_Bader_charge_e": 0.77, "cell's_moment_μB": 0, "atoms_within_3.6_Å_of_the_guest_xyz": "N 0.30 2.21 0.84; N 1.55 1.56 -1.19; B 0.97 2.61 -0.27; B -0.55 2.50 1.87; B 2.93 1.55 -0.78; B 1.25 1.76 -2.65; B -2.75 1.14 1.74; N -1.32 -3.11 -0.87; B -0.23 -3.52 -0.01; N -2.05 2.42 1.62; N -2.93 -1.80 0.95; N -2.41 0.13 2.65"}}}, "+2": {"mean_from_its_crystal_eV": {"r²SCAN": 1.65, "r²SCAN+rVV10": 1.45, "PBEsol": 1.55}, "mean_from_the_free_atom_eV": {"r²SCAN": -0.75, "r²SCAN+rVV10": -1.19, "PBEsol": -1.17, "HSE06": -0.77, "DD-PBE0": -0.79}, "r²SCAN_lowest_sites": {"cell 1": {"from_its_crystal_eV": 1.96, "charge_correction_in_that_eV": 1.08, "film's_bonds_changed": {"broken": {"B–N": 1}, "made": {"B–N": 1}}, "neighbours_Å": "N 2.11, N 2.31", "guest's_Bader_charge_e": 1.14, "cell's_moment_μB": 1.0, "guest's_Hirshfeld_moment_μB": 0.46, "lowest_empty_level": {"over_the_film's_valence_edge_eV": -0.41, "share_on_the_guest": 0.42}, "atoms_within_3.6_Å_of_the_guest_xyz": "N -1.82 -0.65 0.84; N -0.99 1.74 -1.15; B -1.61 -2.07 0.90; N -0.76 -2.71 -0.12; B 0.17 -1.08 -2.68; B -0.24 1.58 -2.45; B -3.06 -0.43 0.18; N 0.00 0.34 -3.18; N -1.09 -1.79 -2.42; B -2.53 1.60 -1.19; N 2.73 -1.54 0.79; B -0.79 3.11 -0.50; B 2.51 -0.65 1.96; B 0.03 2.58 2.07; N -3.15 0.28 -1.07; N -0.36 3.36 0.86; N 1.50 -1.55 -2.74; B -1.13 -2.94 -1.52; N 2.89 0.74 1.91; B 2.24 -2.75 0.16; N -0.83 1.80 2.97"}, "cell 2": {"from_its_crystal_eV": 1.39, "charge_correction_in_that_eV": 0.8, "film's_bonds_changed": {"broken": {"B–N": 2}, "made": {"B–N": 2}}, "neighbours_Å": "N 2.11, N 2.48, N 2.63, N 2.71", "guest's_Bader_charge_e": 1.21, "cell's_moment_μB": 1.0, "guest's_Hirshfeld_moment_μB": 0.49, "highest_filled_level": {"over_the_film's_valence_edge_eV": -1.19, "share_on_the_guest": 0.35}, "lowest_empty_level": {"over_the_film's_valence_edge_eV": -0.2, "share_on_the_guest": 0.46}, "atoms_within_3.6_Å_of_the_guest_xyz": "N -0.67 -1.89 0.67; N -0.52 0.84 2.27; N 1.55 -2.12 -0.10; N 0.68 -0.23 -2.62; B 0.52 -2.61 0.83; B -1.58 1.67 1.68; B -0.19 -1.43 -2.67; B 1.63 -2.25 -1.52; B 0.03 1.02 -3.03; N -1.37 1.12 -2.72; B 2.16 -0.22 -2.42; B -1.84 -2.51 1.09; N -2.82 0.90 1.51; B 2.78 -1.79 0.58; B -2.73 -0.52 1.89; B 0.62 0.99 3.18; B -0.88 -0.20 3.27; N 3.15 -0.56 1.15; B -2.20 -0.05 -2.61; N 0.45 -2.65 -2.30; B 3.43 0.74 0.54; B 1.85 2.51 1.72; N -1.60 -1.31 -2.93"}, "cell 3": {"from_its_crystal_eV": 1.59, "charge_correction_in_that_eV": 0.57, "film's_bonds_changed": {"broken": {"B–N": 3}, "made": {"B–N": 5}}, "neighbours_Å": "N 2.38, N 2.49", "guest's_Bader_charge_e": 0.8, "cell's_moment_μB": 1.0, "guest's_Hirshfeld_moment_μB": 0.03, "atoms_within_3.6_Å_of_the_guest_xyz": "N 0.32 2.19 0.87; N 1.57 1.55 -1.16; B 0.99 2.59 -0.23; B -0.54 2.49 1.90; B 1.27 1.76 -2.62; B 2.95 1.53 -0.75; B -2.73 1.14 1.77; N -1.29 -3.12 -0.84; B -0.19 -3.53 0.02; N -2.90 -1.81 0.97; N -2.03 2.42 1.65; N -2.38 0.13 2.67; B -3.53 -0.60 0.22"}}}, "+3": {"mean_from_its_crystal_eV": {"r²SCAN": 3.86, "r²SCAN+rVV10": 3.64, "PBEsol": 3.56}, "mean_from_the_free_atom_eV": {"r²SCAN+rVV10": 0.99, "PBEsol": 0.84, "HSE06": 1.22, "DD-PBE0": 1.16}, "r²SCAN_lowest_sites": {"cell 1": {"charge_correction_in_that_eV": 2.09, "film's_bonds_changed": {"broken": {"B–N": 2}, "made": {"B–N": 3}}, "neighbours_Å": "N 2.19, N 2.21, N 2.33, N 2.40, N 2.52, N 2.68", "guest's_Bader_charge_e": 1.76, "cell's_moment_μB": 0, "lowest_empty_level": {"over_the_film's_valence_edge_eV": -0.26, "share_on_the_guest": 0.45}, "atoms_within_3.6_Å_of_the_guest_xyz": "N 0.25 0.95 -1.96; N -0.79 -1.50 -1.41; N -0.52 2.27 0.02; N -0.42 -2.18 0.92; N -2.46 0.55 0.20; B 0.17 2.21 -1.36; N -1.28 -0.25 2.35; B -0.98 -2.56 -0.40; N 1.84 -1.37 -1.61; B -2.01 2.01 0.15; B 0.51 -1.94 -2.04; B -1.18 -1.73 2.09; B -1.64 -0.81 -2.35; B -2.55 -0.03 1.54; B -0.07 0.66 -3.36; B -3.50 0.10 -0.85"}, "cell 2": {"from_its_crystal_eV": 3.62, "charge_correction_in_that_eV": 2.04, "film's_bonds_changed": {"broken": {"B–N": 2}, "made": {"B–N": 2}}, "neighbours_Å": "N 2.07, N 2.24, N 2.30, N 2.43", "guest's_Bader_charge_e": 1.66, "cell's_moment_μB": 0, "lowest_empty_level": {"over_the_film's_valence_edge_eV": -0.67, "share_on_the_guest": 0.42}, "atoms_within_3.6_Å_of_the_guest_xyz": "N -0.76 -1.83 0.58; N -0.49 0.90 1.99; N 0.59 0.06 -2.22; N 1.49 -1.92 -0.05; B 0.45 -2.50 0.84; B -0.27 -1.19 -2.55; B -1.64 1.82 1.58; B 1.59 -2.05 -1.48; B -0.05 1.30 -2.79; B 2.12 0.02 -2.26; N -1.43 1.40 -2.46; B -0.89 -0.12 3.10; B 2.73 -1.60 0.62; B -1.94 -2.39 1.06; B 0.61 1.10 3.02; N 3.09 -0.36 1.17; N 0.41 -2.41 -2.27; B -2.80 -0.36 1.84; B -2.26 0.21 -2.51; N -2.89 1.07 1.49; N -1.65 -1.03 -2.91; B 3.39 0.94 0.55"}, "cell 3": {"from_its_crystal_eV": 3.72, "charge_correction_in_that_eV": 2.49, "film's_bonds_changed": {"broken": {"B–N": 4}, "made": {"B–N": 4}}, "neighbours_Å": "N 2.02, N 2.03, N 2.44", "guest's_Bader_charge_e": 1.62, "cell's_moment_μB": 0, "lowest_empty_level": {"over_the_film's_valence_edge_eV": -0.23, "share_on_the_guest": 0.43}, "atoms_within_3.6_Å_of_the_guest_xyz": "N 1.69 0.06 -1.11; N -1.13 0.44 1.63; N 0.58 2.06 1.16; B -0.15 1.37 2.17; B 1.13 2.61 0.16; B 1.40 0.38 -2.55; B 0.22 2.44 -1.92; B -2.45 -0.03 1.99; B 3.09 0.35 -0.73; N -1.91 -2.47 0.71; N 0.48 1.43 -2.90; B -2.88 -1.54 0.17; N -1.19 2.66 -1.59; N -3.32 -0.28 0.77; N 1.40 2.99 -1.13"}}}}, "charges_with_no_value": {"0": "In r²SCAN an electron lies in the film, away from the guest, in most or all of the cells."}, "doubts": ["Some of these results are doubtful; see the notes after them."], "notes_on_the_results": {"doubts": ["At charge +1 in cell 1, the film ends 0.65 eV lower in r²SCAN once the guest is taken out again, and that gain isn't counted.", "At charge +1 in cell 2, the film ends 2.57 eV lower in r²SCAN once the guest is taken out again, and that gain isn't counted.", "At charge +1 in cell 3, the film ends 2.25 eV lower in r²SCAN once the guest is taken out again, and that gain isn't counted.", "At charge +2 in cell 2, the film ends 2.57 eV lower in r²SCAN once the guest is taken out again, and that gain isn't counted.", "At charge +2 in cell 3, in r²SCAN, r²SCAN+rVV10, PBEsol, HSE06 and DD-PBE0, a hole lies in the film, or in a new bond between its anions.", "At charge +2 in cell 3, the film ends 2.25 eV lower in r²SCAN once the guest is taken out again, and that gain isn't counted.", "At charge +3 in cell 2, the film ends 2.57 eV lower in r²SCAN once the guest is taken out again, and that gain isn't counted.", "At charge +3 in cell 3, a site that was lower only by the film's own settling was passed over."]}, "run_times": ["the guest's starting places, by geometry alone, 3 runs: 14 to 15 s each on 4 vCPUs (AMD EPYC, Intel Xeon).", "relaxations with a learned potential, and not DFT, 24 runs (133 atoms): 6 to 33 s each on one shared H100.", "relaxations at each charge, in r²SCAN at the searches' cutoff, in our DFT code, 3 runs (133 atoms): 1,593 to 5,349 s each on 8 vCPUs (AMD EPYC 9755, Intel Xeon).", "relaxations at each charge, in r²SCAN at the searches' cutoff, in our DFT code, 6 runs (133 atoms): 79 to 1,469 s each on 4 vCPUs (AMD EPYC 9755, Intel Xeon).", "single points in r²SCAN, then r²SCAN+rVV10, then PBEsol, with the search for lower states, in our DFT code, 12 runs (132 to 133 atoms): 33 to 505 s each on 8 vCPUs (AMD EPYC, AMD EPYC 9755, Intel Xeon).", "single points in HSE06, then DD-PBE0, with the search for lower states, in our DFT code, 3 runs (132 atoms): 12 to 15 s each on one H200.", "relaxations of the film with the guest taken out, in r²SCAN at the searches' cutoff, in our DFT code, 12 runs (132 atoms): 67 to 846 s each on 4 vCPUs (AMD EPYC 9755, Intel Xeon).", "single points in r²SCAN, with the search for lower states, in our DFT code, 12 runs (132 atoms): 35 to 189 s each on 8 vCPUs (AMD EPYC, AMD EPYC 9755, Intel Xeon).", "single points in HSE06, then DD-PBE0, with the search for lower states, in our DFT code, 8 runs (133 atoms): 13 to 41 s each on one H100.", "single points in HSE06, then DD-PBE0, with the search for lower states, in our DFT code (133 atoms): 1,199 s on 16 vCPUs (Intel Xeon).", "the free atom in r²SCAN, in our DFT code (1 atoms): 252 s on 8 vCPUs (AMD EPYC).", "the free atom in r²SCAN+rVV10, in our DFT code (1 atoms): 210 s on 8 vCPUs (AMD EPYC).", "the free atom in PBEsol, in our DFT code (1 atoms): 164 s on 8 vCPUs (AMD EPYC).", "the free atom in HSE06, in our DFT code (1 atoms): 143 s on 8 vCPUs (AMD EPYC).", "the free atom in DD-PBE0, in our DFT code (1 atoms): 972 s on 8 vCPUs (Intel Xeon).", "the guest's own crystal, relaxed in r²SCAN, in our DFT code (1 atoms): 46 s on 8 vCPUs (AMD EPYC).", "the guest's own crystal, relaxed in r²SCAN+rVV10, in our DFT code (1 atoms): 32 s on 8 vCPUs (AMD EPYC).", "the guest's own crystal, relaxed in PBEsol, in our DFT code (1 atoms): 26 s on 8 vCPUs (AMD EPYC)."]}